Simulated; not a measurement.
{"formula": "Ti5Co6Ga", "space_group": "Immm", "property": "magnetic ground state among collinear orders", "method": {"name": "r²SCAN", "program": "dft", "known_error": "On metals of V to Ni other than oxides and halides in our tests, it told rightly whether a magnet has a net moment or is an antiferromagnet in 82 of 96, made strong magnets' net moments 14% too large on average, and gave moments to 13 of 22 that have no magnetic order. Its competing phases and elements may have used any of our builds. Put on one zero, their energies agreed within 0.13 meV per atom in nine of ten, but about one magnetic run in fifty ended in another state."}, "notes": ["The moments are spins alone, and a site's is that within a sphere whose radius is about 0.4 of its atom's shortest bond.", "A label such as Ti1 counts that element's sites, in the structure's order.", "The polarisation is averaged over about 0.1 eV.", "Moments that are too large can reverse the polarisation's sign, as they do in iron.", "r²SCAN puts the magnetic metals Cr, Fe and Co too low in energy beside many of their compounds, so one that has been made can seem unstable, most of all where that element is among its competing phases.", "In our tests r²SCAN made most magnetic metals' net moments too large, a few by over half. A weak moment can be several times too large, and even a large one may not be real."], "caution": "Some of these results are doubtful; see the notes after them.", "values": {"magnetic_order": "ferromagnetic", "kind_of_order_is_decided_in_this_method": true, "net_moment_μB_per_formula_unit": 4.9, "magnetisation_T": 0.37, "site_moments_μB": {"Ti1": -0.25, "Ti2": -0.27, "Ti3": -0.34, "Co1": 1.23, "Co2": 1.31}, "spin_polarisation_at_fermi_level_percent": 83, "list_of_orders": [{"order": "parallel spins", "energy_meV_per_magnetic_atom": 0}, {"order": "spins opposed in none of the Co1–Co1 pairs at 2.85 Å, 2/3 of the Co2–Co2 pairs at 2.91 Å and 1/3 of the Co1–Co2 pairs at 4.15 Å", "energy_meV_per_magnetic_atom": 36}, {"order": "spins opposed in none of the Co1–Co1 pairs at 2.85 Å, 1/3 of the Co2–Co2 pairs at 2.91 Å and 2/3 of the Co1–Co2 pairs at 4.15 Å", "energy_meV_per_magnetic_atom": 80}, {"order": "spins opposed in all of the Co1–Co1 pairs at 2.85 Å, 1/3 of the Co2–Co2 pairs at 2.91 Å and 2/3 of the Co1–Co2 pairs at 4.15 Å", "energy_meV_per_magnetic_atom": 88}]}, "structure": {"cell": {"a": 4.185, "b": 5.941, "c": 12.567}, "sites": [["Ti", "2a", 0, 0, 0], ["Ti", "4i", 0, 0, 0.3393], ["Ti", "4j", 0.5, 0, 0.1684], ["Co", "4h", 0, 0.2597, 0.5], ["Co", "8l", 0, 0.2458, 0.1695], ["Ga", "2d", 0.5, 0, 0.5]], "relaxed_in": "r²SCAN", "starting_structure": "a calculated one from the Alexandria database"}, "ground_state": {"method": "r²SCAN", "program": "dft", "energy_above_hull_meV_per_atom": 13}, "notes_on_the_results": {"notes": ["By their coarse meshes of k-points, the list's energies can be several meV off.", "The opposed moments on Ti are too small to count in the order's name, and over 0.5 μB they would make it ferrimagnetic.", "This is the lowest state found from 20 collinear starts. The list's distances and energies, per Co, are from rougher runs with fewer k-points, on the structure relaxed from parallel spins. With the two compared states relaxed and with the full k-points, the best other state of short period (spins opposed in none of the Co1–Co1 pairs at 2.85 Å, 1/3 of Co2–Co2 at 2.91 Å and 2/3 of Co1–Co2 at 4.15 Å) lies 74 meV per Co higher. An order that turns over less often, as with two layers up and two down, or unevenly, as with one spin in four, lies closer to parallel spins, at +33 meV per Co with the full k-points, but isn't counted as the best other state. The list leaves out further states, from +81 up."]}}